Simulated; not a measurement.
{"formula": "SrIrPtAl2", "space_group": "P4/nmm", "property": "optical response and colour of a metal", "method": {"name": "r²SCAN", "program": "dft", "known_error": "In our tests on 21 metals, its reflectance near 633 nm missed the measured one by 4 percentage points in the median, but by 19 to 28 in copper, TiN and AuAl₂, and in an earlier test by 38 in VN."}, "notes": ["The spectrum is that of independent particles, without local fields or spin–orbit coupling. The free electrons' damping isn't calculated, but taken as 0.1 eV. The transitions between bands are smeared by 0.1 eV, and their lifetimes, which would smooth peaks and dips, are left out.", "A reflectance is a flat surface's at normal incidence, and the colour is that of its mirror reflection in daylight. They and ε are means over polarisations. The film is free-standing and has that mean ε, and the sunlight is AM1.5G. The sphere is far smaller than the wavelength, and a value for a range is a mean over photon energy.", "The lowest plasmon is taken as the first energy at which ε₁ rises through zero with an ε₂ under 2, or under 5 if that zero is sharp. The strongest peak of energy loss can lie far higher. Over 8 eV ε₁ often grazes zero, so the plasmon can be many eV wide, and another zero could have counted. Its energy hasn't been tested against measurement."], "structure": {"origin_choice": 2, "cell": {"a": 4.346, "c": 10.239}, "sites": [["Sr", "2c", 0.25, 0.25, 0.2368], ["Ir", "2a", 0.75, 0.25, 0], ["Pt", "2c", 0.25, 0.25, 0.6283], ["Al", "2b", 0.75, 0.25, 0.5], ["Al", "2c", 0.25, 0.25, 0.8847]], "relaxed_in": "r²SCAN", "starting_structure": "a calculated one from the Open Quantum Materials Database"}, "values": {"unscreened_plasma_energy_of_free_electrons_eV": 4.48, "least_unscreened_plasma_energy_over_polarisations_eV": 3.1, "polarisation_of_plasmon_and_onset": "across c", "lowest_plasmon_eV": 14.12, "interband_onset_eV": null, "reflectance_percent": {"450 nm": 58, "550 nm": 61, "633 nm": 62, "650 nm": 62}, "permittivity_at_633_nm": {"ε1": -6.4, "ε2": 22}, "interband_ε2": {"0.5 eV": 43, "0.75 eV": 39, "1 eV": 22, "1.25 eV": 21, "1.5 eV": 24, "2 eV": 21, "3 eV": 8.1, "5 eV": 5.3}, "plasmonic_quality_−ε1/ε2_at_633_nm": 0.28, "colour_CIELAB": {"L*": 82, "a*": 0, "b*": 3, "C*": 3}, "sunlight_absorbed_by_an_opaque_piece_percent": 39, "daylight_through_a_10_nm_film_percent": 24, "width_of_hyperbolic_range_eV": 0.0, "absorption_of_a_small_sphere_in_water_um2_per_um3": {"400 to 700 nm": 21, "700 to 1350 nm": 5.8}, "mean_interband_ε2_from_800_to_2500_nm": 29}, "ground_state": {"method": "r²SCAN", "program": "dft", "energy_above_hull_meV_per_atom": 31, "magnetic_order": "none"}, "notes_on_the_results": {"notes": ["The free electrons' plasma energy is 4.48 eV (5.0 across c and 3.1 along c). The plasmon is given for light polarised across c, where the crystal conducts best. That polarisation's ε₁ first rises through zero at 1.27 eV, but with an ε₂ of 13 that is too damped to count as a plasmon. The lowest zero that is sharp, or has little loss, is the plasmon at 14.12 eV.", "Up to 8 eV, the mean ε₂ of the transitions between bands has a local peak of 27 at 1.7 eV. For light polarised across c, the ε₂ of the transitions between bands is already over 1 at 0.3 eV, the lowest energy that is looked at, so no onset is given. A clear window, in which it stays under 1 just above the plasmon, is looked for only where the plasmon lies under 5 eV.", "At 633 nm, depending on the polarisation, it reflects 61% across c and 65% along c, a contrast of 4 points.", "The absorption of a small sphere of it in water has no strong, clear peak between 0.5 and 5 eV, but rises to 69 μm² per μm³ by 5 eV. The sphere's plasmon needs ε₁ near −3.5 and a small ε₂.", "From 4.56 eV to 5.41 eV, ε₁ is negative for one polarisation and positive for another, and that is the widest of several such stretches. But to count as hyperbolic it has to be larger in size than ε₂ in both, and no such range is 0.05 eV wide. Within that stretch it comes nearest at 4.66 eV, where ε is −0.61 + 4.6i across c and 0.67 + 4.7i along c."]}, "run_times": {"this_property": ["r²SCAN single point with independent-particle optics (10 atoms, 294 k-points, 147-point k-mesh for the optics, 141 bands, k·p interpolation between the k-points): 55 s on 4 vCPUs (AMD EPYC)."]}}